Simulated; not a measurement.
{"formula": "RhIrSi", "space_group": "F-43m", "property": "Mössbauer parameters", "of": {"nucleus": "193Ir"}, "method": {"name": "r²SCAN", "program": "dft", "known_error": "In our tests its isomer shifts missed 7 measured ones by 0.12 mm/s on average, of a range of 2.5, but none was in an alloy."}, "notes": ["The parameters are for atoms at rest. They are calculated with harder PAW data than usual. Velocities are for the γ ray of 73 keV.", "The isomer shift is against Ir metal, from the density at the nucleus by a straight line that is fitted to the measured shifts of 7 sites. So few sites make the known error itself unsure, and five of them are complex ions, which we calculated in salts of our own choice.", "The values leave out spin–orbit coupling."], "structure": {"cell": {"a": 5.592}, "sites": [["Rh", "4a", 0, 0, 0], ["Ir", "4b", 0.5, 0.5, 0.5], ["Si", "4c", 0.25, 0.25, 0.25]], "relaxed_in": "r²SCAN", "starting_structure": "a calculated one from the Alexandria database"}, "values": {"sites": {"Ir": {"isomer_shift_mm_per_s": -0.17, "quadrupole_splitting_mm_per_s": 0}}}, "ground_state": {"method": "r²SCAN", "program": "dft", "energy_above_hull_meV_per_atom": 30, "magnetic_order": "none"}, "notes_on_the_results": {"notes": ["By Löwdin's projections, Ir's d orbitals hold 8.11 electrons. These counts move charge from anions to cations, so they compare only between sites with like neighbours, and to about 0.03 electron."]}, "run_times": {"this_property": ["r²SCAN single point with electric field gradients, 2 runs (3 atoms, 800 eV cutoff): 29 s (21×21×21 k-mesh) and 62 s (28×28×28 k-mesh) on 4 vCPUs (AMD EPYC).", "r²SCAN single point (3 atoms, 17×17×17 k-mesh): 8 s on 4 vCPUs (AMD EPYC).", "Together these used 6.6 vCPU-minutes."]}}